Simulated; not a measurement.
{"formula": "AlVO4", "space_group": "C2/m", "property": "point defect", "of": {"defect": "Mg on Al's site"}, "method": {"name": "HSE06 supercell at one k-point, with the atoms held where r²SCAN left them after a search in PBEsol, and corrected for its size", "program": "VASP 6.6.1, with our DFT code for the band gap and the permittivities, and pydefect 0.10.1 for the correction", "known_error": "Only two deep acceptors' levels were checked, which were 0.06 and 0.13 eV deeper than measured; it binds localised holes less deeply than our study in r²SCAN, by up to 2 eV in the widest gaps."}, "notes": ["Charges from +1 to −1 were calculated, in a supercell of 96 atoms whose images lie 9.6 Å apart. There, at one mean-value k-point, away from Γ, VASP relaxed nine defect structures with PBEsol, and then, with r²SCAN, the best at each charge that the defect held. A relaxation stops, often at its first step in the second functional, once it is predicted to gain under 4 meV more in the first or 8 meV in the second, and that gain is counted. One that runs out of steps may have up to 50 meV left. The size correction (after Kumagai and Oba) uses a static permittivity of 11 to 32 by axis.", "This Mg has no valence electron left to give once the defect's charge is −1, so at +1 the further holes are on the host's atoms. Only the nearest neighbours are listed, so longer bonds may be left out.", "The remaining notes are on the crystal's structure and ground state.", "In our tests on thirteen oxides of pentavalent V, the gap in r²SCAN was from 13% narrower than the measured one to 30% wider, and more often wider."], "caution": "Some of these results are doubtful; see the notes after them.", "structure": {"cell": {"a": 11.665, "b": 3.601, "c": 6.372, "beta": 107.87}, "sites": [["Al", "4i", 0.2053, 0, 0.3179], ["V", "4i", 0.1012, 0, 0.7386], ["O", "4i", 0.0515, 0, 0.3465], ["O", "4i", 0.1405, 0, 0.0088], ["O", "4i", 0.2616, 0, 0.6476], ["O", "4i", 0.3667, 0, 0.3027]], "relaxed_in": "r²SCAN", "starting_structure": "a calculated one from the Alexandria database"}, "values": {"host_band_gap_eV": 3.87, "stable_charges": [1, 0, -1], "transition_levels": [{"charges": "+1/0", "above_valence_band_eV": 0.64, "below_conduction_band_eV": 3.23}, {"charges": "0/-1", "above_valence_band_eV": 0.65, "below_conduction_band_eV": 3.22}]}, "ground_state": {"method": "r²SCAN", "program": "our DFT code", "energy_above_hull_meV_per_atom": 11, "magnetic_order": "none"}, "notes_on_the_results": {"notes": ["VASP then ran HSE06 on three of the defect's structures and on the perfect cell, with the atoms held. Those are the states that were stable in r²SCAN or might become so, and the hybrid hasn't tested any other charge. The valence-band top is the perfect cell's highest level, moved by r²SCAN's step from its k-point to the true top, and the gap of 3.9 eV is HSE06's by our DFT code.", "As the Fermi level rises through the gap, the defect's charge goes from +1 to 0, then −1. (+1/0) lies 0.64 eV above the valence-band top and 3.23 eV below the conduction-band bottom. (0/−1) lies 0.65 eV above the valence-band top and 3.22 eV below the conduction-band bottom.", "Counting from the valence-band top, the study from r²SCAN's energies, in the same gap, has (+1/0) unsettled at 0.20 eV; (0/−1) at 0.75 eV. That study's energy at a charge of 0 isn't plain r²SCAN's, whose self-interaction tends to spread a carrier. The trapped hole's energy is taken from its orbital, as calculated in the same structure without that carrier.", "At a charge of −1, it has 6 O at 1.93 to 2.15 Å, where Al had 6 O at 1.84 to 2.00 Å. At a charge of 0, with one unpaired electron and 47% of the atoms' spin on one O, it has 6 O at 1.94 to 2.17 Å, where Al had 6 O at 1.84 to 2.00 Å. At a charge of +1, it has 6 O at 1.85 to 2.24 Å, where Al had 6 O at 1.84 to 2.00 Å, and lies 0.4 Å off the site, and two O have formed a bond of 1.53 Å.", "At a charge of +1, HSE06 leaves a force of 1.1 eV/Å, net of any in the perfect cell, on an atom, so that state might gain up to some tenths of an eV by relaxing. With self-interaction taken out, the study in r²SCAN traps a hole 0.75 eV from the valence-band top, at a charge of 0. Methods can differ by half an eV or more on such a carrier, even on one structure.", "The charge 0 is stable by only 0.01 eV, which is within this method's error, so it may not be stable at all. In the study in r²SCAN, the last hole at a charge of +1 is bound hardly more deeply, if at all, than one that traps itself in the perfect crystal, which gains 0.50 eV with its self-interaction avoided. So it may belong or pass to the host, and that charge may not be stable. In such a compound of V, HSE06's gap may be too wide as well as too narrow, and the levels' depths err with it.", "The remaining notes are on the crystal's structure and ground state.", "The crystal lies 11 meV per atom above another structure of this formula, one from the Materials Project in space group P-1."]}, "run_times": {"this_property": ["Our DFT code, r²SCAN single point (12 atoms, 80 k-points): 7 s on 4 vCPUs (Intel Xeon).", "Our DFT code, HSE06 single point with band energies (12 atoms, 80 k-points, bands at 8 k-points): 76 s on 16 vCPUs (Intel Xeon).", "Our DFT code, r²SCAN single point with band energies (12 atoms, 196 k-points, bands at 4 k-points): 13 s on 4 vCPUs (Intel Xeon).", "Our DFT code, r²SCAN DFPT Γ-point phonons, permittivity and Born charges with their ground state (12 atoms, 120 k-points, further k-points of its own for the field's response): 20 s on 16 vCPUs (AMD EPYC).", "pydefect, finite-size charge corrections, 19 runs: 2 to 7 s each on 4 vCPUs, summing to 58 s.", "Its runs, timed or not, include those on the perfect crystal, and the semilocal search for the defect's structures."]}}